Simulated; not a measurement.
{"formula": "BaRh3Pb6", "space_group": "Cmcm", "property": "plasma frequency and Fermi velocity", "method": {"name": "r²SCAN", "program": "The DFT code and BoltzTraP2 26.3.1", "known_error": "In our tests on 28 metals, its plasma frequencies missed the measured ones by 13% in the median and were mostly too high, most of all in the magnets Fe and FeSn, at 1.7 and 2.6 times the measured."}, "notes": ["BoltzTraP2 interpolated the bands from 1290 irreducible k-points. The sums over the Fermi surface are at 300 K, without spin–orbit coupling. The plasma frequency is Drude's, unscreened. All electrons are taken to have one mean free path λ, which isn't calculated. Correlations that make electrons heavier are left out."], "structure": {"cell": {"a": 8.299, "b": 27.246, "c": 4.561}, "sites": [["Ba", "4c", 0, 0.0903, 0.25], ["Rh", "4c", 0, 0.5375, 0.25], ["Rh", "8g", 0.1897, 0.717, 0.25], ["Pb", "4c", 0, 0.2492, 0.25], ["Pb", "4c", 0, 0.635, 0.25], ["Pb", "8g", 0.199, 0.8278, 0.25], ["Pb", "8g", 0.2012, 0.4546, 0.25]], "relaxed_in": "r²SCAN", "starting_structure": "a calculated one from the Materials Project"}, "values": {"plasma_frequency_eV": 3.11, "rms_fermi_velocity_1e5_m_per_s": 4.78, "resistivity_times_mean_free_path_1e-16_ohm_m2": 26.3, "lowest_plasma_frequency_eV": 1.24, "highest_plasma_frequency_eV": 4.37, "resistivity_times_mean_free_path_along_best_axis_1e-16_ohm_m2": 14.0, "resistivity_times_mean_free_path_along_worst_axis_1e-16_ohm_m2": 136}, "ground_state": {"method": "r²SCAN", "program": "dft", "energy_above_hull_meV_per_atom": 0, "magnetic_order": "none"}, "notes_on_the_results": {"notes": ["The plasma frequency is 4.37 eV along c, 2.89 along a and 1.24 along b, with a root mean square of 3.11. On their own k-mesh, these sums have 0.42 states per eV and atom at the Fermi level.", "The resistivity times λ is 14.0 × 10⁻¹⁶ Ω m² along c, 28.1 along a and 136 along b, with a harmonic mean of 26.3."]}, "run_times": {"this_property": ["r²SCAN single point with band energies, 10 runs (20 atoms, 96 k-points): from 21 s (bands at 39 k-points) to 2.0 min (bands at 320 k-points) on 16 vCPUs (AMD EPYC), summing to 14 min.", "BoltzTraP2, band interpolation and Boltzmann transport, 5 runs (20 atoms): from 3 s (10 bands, 39 irreducible k-points) to 12 s (11 bands, 1,290 irreducible k-points) on 4 vCPUs (AMD EPYC), summing to 27 s.", "Together these used 3.8 vCPU-hours."]}}